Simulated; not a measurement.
{"formula": "NaCaSiO3(OH)", "space_group": "P2_1", "property": "Raman spectrum", "method": {"name": "harmonic modes at Γ, from force constants, Born charges and Raman tensors by perturbation theory in r²SCAN, with Placzek's formula for a powder's areas at 532 nm and 300 K, off resonance", "program": "The DFT code, with our own scripts for the modes, their symmetries and their areas", "known_error": "In our tests on 40 insulators, half of 110 measured Raman lines were met within 1.4%, and nine in ten within 7%; the line of largest area was the one that is measured strongest in 8 of 10 crystals (whose spectra we took from memory), and no efficiency was set against a measured one."}, "notes": ["Strongest means of largest area. Widths aren't calculated, and a narrow line may stand taller.", "Only a few kinds of bond are examined in naming a mode's motion, so it may also stretch others.", "Stability away from Γ wasn't calculated.", "The remaining notes are on the crystal's structure and ground state.", "The gap in r²SCAN is typically 20 to 30% too narrow, by our tests."], "caution": "Some of these results are doubtful; see the notes after them.", "values": {"lines_allowed_by_symmetry": 45, "strongest_line_cm-1": 2477, "strongest_line_percent_of_area": 29, "strongest_line_efficiency_1e-9_per_cm_per_sr": 28, "total_efficiency_1e-9_per_cm_per_sr": 97, "lines": [{"frequency_cm-1": 95, "symmetry": "B", "area_percent_of_strongest": "<1", "kinetic_energy_and_motion": "Na 78%, O 16%"}, {"frequency_cm-1": 99, "symmetry": "A", "area_percent_of_strongest": 2, "kinetic_energy_and_motion": "Na 95%"}, {"frequency_cm-1": 120, "symmetry": "B", "area_percent_of_strongest": "<1", "kinetic_energy_and_motion": "O 53%, Na 35%"}, {"frequency_cm-1": 122, "symmetry": "A", "area_percent_of_strongest": "<1", "kinetic_energy_and_motion": "O 42%, Ca 41%"}, {"frequency_cm-1": 139, "symmetry": "B", "area_percent_of_strongest": "<1", "kinetic_energy_and_motion": "O 75%, Na 18%; turns HSiO₄ groups"}, {"frequency_cm-1": 144, "symmetry": "A", "area_percent_of_strongest": 3, "kinetic_energy_and_motion": "O 76%, Na 18%; turns HSiO₄ groups"}, {"frequency_cm-1": 162, "symmetry": "A", "area_percent_of_strongest": "<1", "kinetic_energy_and_motion": "O 54%, Ca 34%"}, {"frequency_cm-1": 186, "symmetry": "A", "area_percent_of_strongest": 7, "kinetic_energy_and_motion": "O 38%, Na 29%, Ca 17%"}, {"frequency_cm-1": 192, "symmetry": "A", "area_percent_of_strongest": 1, "kinetic_energy_and_motion": "Ca 49%, O 32%"}, {"frequency_cm-1": 223, "symmetry": "A", "area_percent_of_strongest": 2, "kinetic_energy_and_motion": "Ca 51%, O 32%"}, {"frequency_cm-1": 236, "symmetry": "A", "area_percent_of_strongest": 2, "kinetic_energy_and_motion": "O 37%, Ca 33%, Si 25%; shifts HSiO₄ groups"}, {"frequency_cm-1": 242, "symmetry": "B", "area_percent_of_strongest": "<1", "kinetic_energy_and_motion": "Ca 38%, Na 37%, O 19%"}, {"frequency_cm-1": 245, "symmetry": "B", "area_percent_of_strongest": "<1", "kinetic_energy_and_motion": "Ca 40%, O 34%, Na 17%"}, {"frequency_cm-1": 263, "symmetry": "A", "area_percent_of_strongest": 4, "kinetic_energy_and_motion": "Na 52%, O 40%"}, {"frequency_cm-1": 263, "symmetry": "B", "area_percent_of_strongest": 1, "kinetic_energy_and_motion": "O 45%, Ca 30%, Na 18%"}, {"frequency_cm-1": 271, "symmetry": "B", "area_percent_of_strongest": 1, "kinetic_energy_and_motion": "Na 53%, O 32%"}, {"frequency_cm-1": 277, "symmetry": "A", "area_percent_of_strongest": 2, "kinetic_energy_and_motion": "O 52%, Na 39%"}, {"frequency_cm-1": 288, "symmetry": "A", "area_percent_of_strongest": 3, "kinetic_energy_and_motion": "O 59%, Ca 31%"}, {"frequency_cm-1": 295, "symmetry": "B", "area_percent_of_strongest": 4, "kinetic_energy_and_motion": "Ca 49%, O 48%"}, {"frequency_cm-1": 299, "symmetry": "B", "area_percent_of_strongest": 8, "kinetic_energy_and_motion": "O 77%; turns HSiO₄ groups"}, {"frequency_cm-1": 306, "symmetry": "B", "area_percent_of_strongest": 5, "kinetic_energy_and_motion": "Ca 49%, O 39%"}, {"frequency_cm-1": 370, "symmetry": "A", "area_percent_of_strongest": 2, "kinetic_energy_and_motion": "O 96%; bends HSiO₄ groups"}, {"frequency_cm-1": 378, "symmetry": "A", "area_percent_of_strongest": 2, "kinetic_energy_and_motion": "O 95%; bends HSiO₄ groups"}, {"frequency_cm-1": 388, "symmetry": "B", "area_percent_of_strongest": "<1", "kinetic_energy_and_motion": "O 90%; bends HSiO₄ groups"}, {"frequency_cm-1": 434, "symmetry": "B", "area_percent_of_strongest": 12, "kinetic_energy_and_motion": "O 88%; bends HSiO₄ groups"}, {"frequency_cm-1": 466, "symmetry": "A", "area_percent_of_strongest": 3, "kinetic_energy_and_motion": "O 70%, Si 26%; bends HSiO₄ groups"}, {"frequency_cm-1": 475, "symmetry": "B", "area_percent_of_strongest": 2, "kinetic_energy_and_motion": "O 66%, Si 29%; bends HSiO₄ groups"}, {"frequency_cm-1": 486, "symmetry": "B", "area_percent_of_strongest": "<1", "kinetic_energy_and_motion": "O 76%, Si 21%; bends HSiO₄ groups"}, {"frequency_cm-1": 499, "symmetry": "A", "area_percent_of_strongest": 3, "kinetic_energy_and_motion": "O 73%, Si 26%; bends HSiO₄ groups"}, {"frequency_cm-1": 529, "symmetry": "A", "area_percent_of_strongest": 4, "kinetic_energy_and_motion": "O 79%, Si 17%; bends HSiO₄ groups"}, {"frequency_cm-1": 535, "symmetry": "B", "area_percent_of_strongest": 3, "kinetic_energy_and_motion": "O 84%; bends HSiO₄ groups"}, {"frequency_cm-1": 769, "symmetry": "A", "area_percent_of_strongest": 11, "kinetic_energy_and_motion": "O 67%, Si 32%; stretches Si–O"}, {"frequency_cm-1": 778, "symmetry": "B", "area_percent_of_strongest": 5, "kinetic_energy_and_motion": "O 74%, Si 23%; stretches Si–O"}, {"frequency_cm-1": 863, "symmetry": "A", "area_percent_of_strongest": 74, "kinetic_energy_and_motion": "O 89%; stretches Si–O symmetrically"}, {"frequency_cm-1": 878, "symmetry": "B", "area_percent_of_strongest": 16, "kinetic_energy_and_motion": "O 78%, Si 22%; stretches Si–O"}, {"frequency_cm-1": 927, "symmetry": "A", "area_percent_of_strongest": 4, "kinetic_energy_and_motion": "O 57%, Si 43%; stretches Si–O antisymmetrically"}, {"frequency_cm-1": 937, "symmetry": "B", "area_percent_of_strongest": 5, "kinetic_energy_and_motion": "O 56%, Si 43%; stretches Si–O antisymmetrically"}, {"frequency_cm-1": 954, "symmetry": "A", "area_percent_of_strongest": 14, "kinetic_energy_and_motion": "O 55%, Si 45%; stretches Si–O antisymmetrically"}, {"frequency_cm-1": 957, "symmetry": "B", "area_percent_of_strongest": 4, "kinetic_energy_and_motion": "O 55%, Si 45%; stretches Si–O antisymmetrically"}, {"frequency_cm-1": 1067, "symmetry": "A", "area_percent_of_strongest": 2, "kinetic_energy_and_motion": "H 97%; bends HSiO₄ groups"}, {"frequency_cm-1": 1089, "symmetry": "B", "area_percent_of_strongest": "<1", "kinetic_energy_and_motion": "H 97%; bends HSiO₄ groups"}, {"frequency_cm-1": 1355, "symmetry": "A", "area_percent_of_strongest": 2, "kinetic_energy_and_motion": "H 96%; bends HSiO₄ groups"}, {"frequency_cm-1": 1380, "symmetry": "B", "area_percent_of_strongest": "<1", "kinetic_energy_and_motion": "H 94%; bends HSiO₄ groups"}, {"frequency_cm-1": 2477, "symmetry": "A", "area_percent_of_strongest": 100, "kinetic_energy_and_motion": "H 92%; stretches O–H"}, {"frequency_cm-1": 2546, "symmetry": "B", "area_percent_of_strongest": 22, "kinetic_energy_and_motion": "H 92%; stretches O–H"}], "optical_modes_by_where_symmetry_allows_them": {"Raman and infrared": "23A + 22B"}, "mean_electronic_permittivity": 2.63}, "structure": {"cell": {"a": 5.4, "b": 7.033, "c": 5.453, "beta": 116.46}, "sites": [["Na", "2a", 0.1376, 0, 0.2572], ["Ca", "2a", 0.504, 0.2516, -0.007], ["H", "2a", 0.4603, 0.268, 0.4639], ["Si", "2a", 0.1566, 0.5116, 0.3737], ["O", "2a", 0.1755, 0.0024, 0.802], ["O", "2a", 0.2651, 0.5047, 0.7032], ["O", "2a", 0.2885, 0.6928, 0.2884], ["O", "2a", 0.2888, 0.315, 0.2948]], "relaxed_in": "r²SCAN", "starting_structure": "a measured one from the Crystallography Open Database"}, "ground_state": {"method": "r²SCAN", "program": "dft", "energy_above_hull_meV_per_atom": 0, "magnetic_order": "none"}, "notes_on_the_results": {"notes": ["The line at 863 cm⁻¹ is 74% as strong as the strongest, so the calculation's error could make them change places.", "In the vibration at 2477 cm⁻¹, with the largest move of an atom taken as 0.1 Å, the first-order changes of length include +0.11 Å for O–H (1.03 Å long).", "For the three strongest lines, the sites with at least 15% of the kinetic energy are: H (92%) in the A line at 2477 cm⁻¹; O3 (46%), O2 (25%) and O1 (17%) in the A line at 863 cm⁻¹; H (92%) in the B line at 2546 cm⁻¹. An element's sites are numbered in the structure's order.", "Polar modes are given at their transverse frequencies, with only the Raman area that is scattered within about 15 cm⁻¹ of those. Their longitudinal and oblique waves scatter at other frequencies, up to 2646 cm⁻¹, and are left out of the lines, the total and the shares."]}, "run_times": {"this_property": ["r²SCAN DFPT Γ-point phonons, permittivity and Born charges with their ground state (16 atoms, 48 k-points, further k-points of its own for the field's response): 29 s on 16 vCPUs (AMD EPYC).", "r²SCAN DFPT Raman tensors and χ⁽²⁾ with their ground state (16 atoms, 3×3×3 k-mesh, 4×4×4 k-mesh for the density and further k-points of its own for the field's response): 48 s on 16 vCPUs (AMD EPYC).", "Together these used 21 vCPU-minutes."]}}